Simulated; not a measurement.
{"formula": "Cs2Ag2PaTe4", "space_group": "C2/m", "property": "magnetic ordering temperature, exchange couplings and magnons", "method": {"name": "r²SCAN linear response, with a classical Monte Carlo", "program": "The DFT code and UppASD 6.0.2", "known_error": "Our tests had too few crystals with such spins to give its error."}, "notes": ["The spins are turned slightly, with all the electrons free to relax, and the energy is mapped on E = −Σ J e·e over pairs of unit vectors, so a positive J favours parallel spins.", "The response is on a k-mesh of 48 points, with 192 empty bands and a smearing of 0.05 eV.", "The Curie–Weiss temperature is much rougher than an ordering temperature, and can have the wrong sign where couplings compete.", "With the same couplings, quantum spins S would have mean-field and Curie–Weiss temperatures (S + 1)/S times as large as these classical ones.", "The remaining notes are on the crystal's structure and ground state.", "Few compounds of Pa have been made, so a missing competing phase is likelier than usual.", "A partly filled 5f shell has several states in r²SCAN, and a calculation can end in one that is up to 0.1 eV per atom above the lowest, with another gap and another ranking of the magnetic orders.", "With moments on an open 5f shell, the gap in r²SCAN+rVV10 was typically one to two thirds of HSE06's in our tests, both without spin–orbit coupling, which may narrow them.", "With spin–orbit coupling a gap in r²SCAN+rVV10 is usually too narrow, so it needn't be nearer the real one than the gap without.", "r²SCAN+rVV10 can choose the wrong magnetic order, or give one to a crystal that really has none."], "caution": "Some of these results are doubtful; see the notes after them.", "structure": {"cell": {"a": 16.547, "b": 4.557, "c": 8.921, "beta": 108.77}, "sites": [["Cs", "4i", 0.1352, 0, 0.5688], ["Ag", "4i", 0.3163, 0, 0.0139], ["Pa", "2a", 0, 0, 0], ["Te", "4i", 0.1933, 0, 0.1827], ["Te", "4i", 0.4849, 0, 0.2297]], "relaxed_in": "r²SCAN+rVV10", "starting_structure": "a calculated one from the Alexandria database"}, "values": {"neel_temperature_K": null}, "ground_state": {"method": "r²SCAN+rVV10", "program": "dft", "energy_above_hull_meV_per_atom": 0, "magnetic_order": "antiferromagnetic"}, "notes_on_the_results": {"notes": ["Because of the f moments of Pa, none of the figures below is given as a value.", "In this calculation it is an insulator. Its spins are Pa 1.02 μB, with what they induce around them. Spin–orbit coupling is left out, and the functional describes the f moments of Pa badly, so what follows may be far from the truth.", "The chief couplings in meV, each with the first atom's number of such neighbours and how their spins lie: Pa–Pa −1.43 (2 at 4.56 Å, opposed), −0.12 (4 at 8.58 Å, half opposed), −0.04 (2 at 8.92 Å, opposed), −0.21 (2 at 9.11 Å, parallel).", "All of one atom's couplings add up to: Pa +2.57 meV. In such a sum each counts as positive where it favours this order. The model fades them out between 7 and 14 Å, and each sum is of the faded ones, though the chief couplings are given whole. In the model, parallel spins lie 3.1 meV per spin above this order, with the structure held.", "This order isn't quite stable in the model, but cooling it in UppASD finds nothing that is lower by a thousandth of its energy.", "In a classical Monte Carlo (UppASD) it orders at 2.2 K, against 9.9 K in mean field. In one direction the order has next to no stiffness, so the Monte Carlo's figure depends much on the shape of the sample that was simulated, and isn't given as a value. The Curie–Weiss temperature is −14 K for these classical spins.", "Magnons, by UppASD's linear spin-wave theory without anisotropy: their band is 4.8 meV wide, and long waves travel at 3.0 km/s in the fastest direction. The long waves' speed in the slowest direction couldn't be settled.", "In our tests this response put near neighbours' couplings up to about 4 meV too far in favour of the order that it started from. With couplings as weak as these, that can decide whether the order is stable, and raise its temperature and its magnons' energies and speeds.", "The remaining notes are on the crystal's structure and ground state.", "The ground state's moments on protactinium are the spins alone, without the orbital moments that spin–orbit coupling brings. The real moments on protactinium, and their order, may be quite different, or they may vanish.", "The ground state's band edges weren't searched for again with spin–orbit coupling, so its gap with that may be too wide."]}, "run_times": {"this_property": ["r²SCAN single point (18 atoms, 36 k-points, spin-polarised, light settings): 13 s on 16 vCPUs (AMD EPYC).", "r²SCAN single point with exchange couplings (18 atoms, 48 k-points, spin-polarised): 18 min on 32 vCPUs (Intel Xeon).", "UppASD, classical Heisenberg Monte Carlo temperature scan with the model's ground state and spin waves (2 spins and 32 couplings per cell, supercells of some thousands of spins): 20 s on 16 vCPUs (AMD EPYC).", "Together these used 9.9 vCPU-hours."]}}